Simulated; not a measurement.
{"material": "TaPt₂ on 3C-SiC(001)", "family": "contacts to silicon carbide", "design": {"semiconductor": "3C-SiC", "face": "(001)", "contact": "TaPt2"}, "name": "TaPt₂ on 3C-SiC(001)", "semiconductor": "3C-SiC", "semiconductor_face": "(001)", "contact": "TaPt2", "contact_structure": "relaxed from COD 1523693", "contact_space_group": "Cmcm", "spin": "none, so any magnetic order is left out", "terminating_element": null, "segregated_element": null, "method": "Periodic cells of alternating semiconductor and contact, each with two interfaces and its own orientation of the contact, which takes the strain. The learned potential PET-MAD chose each cell's endings and arrangement. Our DFT code then relaxed all but the semiconductor's middle in r²SCAN (PAW, 480 eV). A barrier joins r²SCAN's Fermi level to the bulk's HSE06 band edges through the electrostatic potential in that middle, with spin–orbit coupling in the valence edge. It and the interface energy are means of the cell's two interfaces. The interface energy is against the bulk semiconductor and the strained contact, whose strain energy is the learned potential's, at the chemical potentials given, which are in the middle of any range that is left free, and against the pure element for any added atoms. That with no reservoir has each cell at the potentials that favour it least, of those that the two crystals allow. A relaxation has settled once its forces are under 0.12 eV/Å and the next step promises under 0.03 eV, or once they are under 0.35 eV/Å and two steps have gained under 0.03 eV.", "check_against_measurements": {"summary": "This method failed its comparison with measurements on such contacts. Against 8 published barriers of cleanly laid or reacted contacts on bare 6H-SiC, it was 0.39 eV off (root mean square), and 0.18 eV too high on average. Seven more, on oxygen-covered 3C-SiC, were 0.71 eV too low. Over all 15, the difference between two contacts was 0.51 eV off, which is worse than the 0.41 eV of predicting none, and had the right sign in only 12 of 23 pairs that differ by 0.2 eV or more. Most compounds, and interface energies, are unchecked. The calculated gaps are 0.11 to 0.14 eV under the measured ones in Hara's thesis (Kyoto University). So these values are this method's, and aren't known to be a real contact's.", "properties": {}}, "notes": ["every interface is clean and at 0 K; the search lets the outer 3 to 4 Å of each crystal mix, which for a reactive metal can take up most or all of the contact, as that may be only 11 Å thick", "the search is short and can miss the lowest arrangement, and the barriers have no image lowering or band bending", "the k-mesh is shifted to leave out the zone's centre, so states at a band's very edge aren't sampled; a negative barrier means that the Fermi level lies in the band, and its size is rough", "VASP supplied the band edges' small steps from the k-mesh to the true extrema, and the spin–orbit shift"], "electron_barrier_eV": 0.58, "hole_barrier_eV": 1.65, "hse06_band_gap_eV": 2.22, "interface_energy_J_per_m2": 1.57, "interface_energy_with_no_reservoir_J_per_m2": 2.16, "values_are": "means over the cells", "cells_without_a_result": 0, "barrier_standard_error_eV": 0.19, "barrier_standard_error_is": "from the 0.27 eV by which such a contact's cells usually scatter", "chemical_potentials_against_the_elements_eV": {"Si": -0.36, "C": -0.36, "Ta": -1.23, "Pt": -0.61}, "cells": [{"contact_face": "(110)", "contact_strains_percent": [2.1, 0.3], "area_angstrom2": 47.4, "formula": "C45Pt24Si51Ta10", "electron_barrier_eV": 0.67, "hole_barrier_eV": 1.55, "interface_energy_J_per_m2": 1.52, "rough_electron_barriers_at_the_semiconductors_upper_and_lower_faces_from_the_field_in_its_middle_eV": [0.51, 0.83], "k_mesh": [4, 4, 1], "largest_force_eV_per_angstrom": 0.088, "relaxation_settled": true, "thickest_mixed_layer_angstrom": 1.0, "contact_atoms": 34, "contact_atoms_over_3.6_angstrom_from_the_semiconductors": 19, "structure_from_the_learned_potential": {"lattice_angstrom": [[3.079, 6.157, 0.0], [-6.157, 3.079, 0.0], [2.047, 1.254, 34.016]], "species": ["Pt", "Pt", "Pt", "Pt", "Ta", "Ta", "Pt", "Pt", "Pt", "Pt", "Si", "Si", "Si", "Si", "Si", "C", "C", "C", "C", "C", "Si", "Si", "Si", "Si", "Si", "C", "C", "C", "C", "C", "Si", "Si", "Si", "Si", "Si", "C", "C", "C", "C", "C", "Si", "Si", "Si", "Si", "Si", "C", "C", "C", "C", "C", "Si", "Si", "Si", "Si", "Si", "C", "C", "C", "C", "C", "Si", "Si", "Si", "Si", "Si", "C", "C", "C", "C", "C", "Si", "Si", "Si", "Si", "Si", "C", "C", "C", "C", "C", "Si", "Si", "Si", "Si", "Si", "C", "C", "C", "C", "C", "Si", "Si", "Si", "Si", "Si", "C", "C", "C", "C", "C", "Si", "Si", "Si", "Si", "Si", "Pt", "Pt", "Si", "Pt", "Pt", "Ta", "Ta", "Pt", "Pt", "Pt", "Pt", "Ta", "Ta", "Pt", "Pt", "Pt", "Pt", "Ta", "Ta", "Pt", "Pt", "Pt", "Pt", "Ta", "Ta"], "cartesian_positions_angstrom": [[-2.18, 5.319, -14.566], [-0.805, 0.607, -14.552], [-0.518, 7.517, -14.425], [-4.961, 5.995, -14.053], [-1.46, 3.04, -13.318], [-2.976, 7.587, -13.066], [0.214, 4.914, -12.258], [-3.221, 4.725, -12.122], [0.013, 1.181, -12.051], [-3.172, 1.468, -11.919], [-1.536, 1.511, -10.304], [1.726, 4.627, -10.427], [-1.517, 4.661, -10.482], [-4.646, 4.603, -10.293], [-1.743, 7.728, -10.328], [-1.513, 3.118, -9.304], [1.557, 6.131, -9.235], [-4.618, 6.178, -9.275], [-1.56, 6.145, -9.282], [-4.637, 3.081, -9.208], [0.003, 3.106, -8.184], [-0.008, 6.149, -8.191], [-3.062, 3.082, -8.186], [-3.082, 6.148, -8.172], [-0.009, 0.004, -8.129], [-3.071, 1.538, -7.099], [-0.006, 4.626, -7.08], [-3.079, 7.687, -7.07], [-3.08, 4.613, -7.083], [-0.004, 1.562, -7.08], [-1.533, 7.695, -5.994], [-4.619, 4.62, -5.99], [-1.541, 4.62, -5.989], [1.536, 4.618, -5.986], [-1.542, 1.545, -5.991], [-4.618, 3.078, -4.903], [1.538, 3.079, -4.898], [1.54, 6.161, -4.901], [-1.542, 3.081, -4.899], [-1.538, 6.158, -4.9], [0.0, 6.157, -3.81], [-3.079, 3.079, -3.81], [-3.079, 6.157, -3.81], [0.0, 0.0, -3.81], [0.0, 3.079, -3.81], [-3.079, 1.539, -2.721], [-3.079, 4.618, -2.721], [-3.079, 7.696, -2.721], [0.0, 1.539, -2.721], [0.0, 4.618, -2.721], [1.539, 4.618, -1.633], [-1.539, 1.539, -1.633], [-1.539, 4.618, -1.633], [-1.539, 7.696, -1.633], [-4.618, 4.618, -1.633], [1.539, 6.157, -0.544], [-1.539, 3.079, -0.544], [-1.539, 6.157, -0.544], [-4.618, 3.079, -0.544], [1.539, 3.079, -0.544], [-3.079, 6.157, 0.544], [0.0, 0.0, 0.544], [0.0, 3.079, 0.544], [0.0, 6.157, 0.544], [-3.079, 3.079, 0.544], [-3.079, 7.696, 1.633], [0.0, 1.539, 1.633], [0.0, 4.618, 1.633], [-3.079, 1.539, 1.633], [-3.079, 4.618, 1.633], [-1.539, 4.618, 2.721], [-1.539, 7.696, 2.721], [-4.618, 4.618, 2.721], [1.539, 4.618, 2.721], [-1.539, 1.539, 2.721], [-1.539, 6.157, 3.81], [-4.618, 3.079, 3.81], [1.539, 3.079, 3.81], [1.539, 6.157, 3.81], [-1.539, 3.079, 3.81], [0.001, 3.071, 4.902], [-0.002, 6.156, 4.89], [-3.075, 3.075, 4.896], [-3.08, 6.159, 4.9], [0.001, 0.0, 4.891], [0.0, 4.621, 5.984], [0.004, 7.69, 5.988], [-3.076, 7.709, 5.992], [-3.084, 4.614, 5.995], [-0.0, 1.522, 6.005], [-1.537, 4.611, 7.062], [1.536, 4.635, 7.067], [-1.528, 7.725, 7.07], [-4.617, 4.594, 7.092], [-1.545, 1.506, 7.088], [1.531, 3.094, 8.126], [-1.524, 6.187, 8.13], [-1.55, 3.054, 8.131], [-4.607, 3.067, 8.238], [1.542, 6.127, 8.234], [-3.074, 6.234, 9.148], [0.006, 3.024, 9.2], [-0.03, 6.176, 9.315], [-3.036, 3.06, 9.331], [-3.071, 9.179, 9.379], [-0.932, 4.523, 10.67], [0.197, 1.621, 11.042], [-3.596, 5.015, 11.11], [-2.614, 1.526, 11.066], [-3.064, 7.448, 11.168], [0.654, 4.415, 12.574], [-4.294, 2.828, 12.588], [-2.248, 4.757, 13.036], [2.327, 6.275, 13.061], [-4.98, 5.169, 13.806], [-0.324, 6.68, 13.811], [-1.488, 2.479, 14.307], [-2.983, 7.096, 14.469], [-4.108, 2.754, 15.286], [0.449, 4.27, 15.274], [-2.286, 4.888, 15.805], [2.373, 6.338, 15.807], [-0.267, 6.636, 16.609], [-4.933, 5.094, 16.61], [-3.007, 7.118, 17.137], [-1.498, 2.502, 16.891], [0.441, 4.26, 18.091], [-4.082, 2.738, 18.161], [-2.27, 4.868, 18.576], [2.424, 6.306, 18.541]]}, "structure_relaxed_in_r2scan": {"lattice_angstrom": [[3.079, 6.157, 0.0], [-6.157, 3.079, 0.0], [1.937, 1.265, 34.047]], "species": ["Pt", "Pt", "Pt", "Pt", "Ta", "Ta", "Pt", "Pt", "Pt", "Pt", "Si", "Si", "Si", "Si", "Si", "C", "C", "C", "C", "C", "Si", "Si", "Si", "Si", "Si", "C", "C", "C", "C", "C", "Si", "Si", "Si", "Si", "Si", "C", "C", "C", "C", "C", "Si", "Si", "Si", "Si", "Si", "C", "C", "C", "C", "C", "Si", "Si", "Si", "Si", "Si", "C", "C", "C", "C", "C", "Si", "Si", "Si", "Si", "Si", "C", "C", "C", "C", "C", "Si", "Si", "Si", "Si", "Si", "C", "C", "C", "C", "C", "Si", "Si", "Si", "Si", "Si", "C", "C", "C", "C", "C", "Si", "Si", "Si", "Si", "Si", "C", "C", "C", "C", "C", "Si", "Si", "Si", "Si", "Si", "Pt", "Pt", "Si", "Pt", "Pt", "Ta", "Ta", "Pt", "Pt", "Pt", "Pt", "Ta", "Ta", "Pt", "Pt", "Pt", "Pt", "Ta", "Ta", "Pt", "Pt", "Pt", "Pt", "Ta", "Ta"], "cartesian_positions_angstrom": [[-2.132, 5.21, -14.63], [-0.739, 0.532, -14.602], [-0.458, 7.373, -14.361], [-4.948, 5.855, -13.997], [-1.445, 2.918, -13.383], [-2.872, 7.449, -13.082], [0.143, 4.81, -12.224], [-3.118, 4.712, -12.124], [-0.048, 1.122, -12.045], [-3.135, 1.491, -11.891], [-1.531, 1.508, -10.261], [1.68, 4.631, -10.412], [-1.491, 4.646, -10.427], [-4.642, 4.606, -10.33], [-1.724, 7.715, -10.317], [-1.512, 3.104, -9.273], [1.559, 6.128, -9.21], [-4.615, 6.165, -9.28], [-1.56, 6.144, -9.261], [-4.645, 3.089, -9.219], [0.007, 3.1, -8.17], [-0.008, 6.15, -8.175], [-3.071, 3.083, -8.18], [-3.084, 6.139, -8.167], [-0.004, 0.002, -8.121], [-3.072, 1.54, -7.09], [0.001, 4.624, -7.071], [-3.076, 7.681, -7.067], [-3.086, 4.611, -7.072], [-0.002, 1.555, -7.068], [-1.533, 7.691, -5.99], [-4.622, 4.617, -5.983], [-1.539, 4.616, -5.99], [1.54, 4.62, -5.982], [-1.541, 1.548, -5.988], [-4.618, 3.074, -4.899], [1.54, 3.078, -4.896], [1.54, 6.163, -4.898], [-1.543, 3.082, -4.895], [-1.538, 6.154, -4.898], [0.0, 6.157, -3.81], [-3.079, 3.079, -3.81], [-3.079, 6.157, -3.81], [0.0, 0.0, -3.81], [0.0, 3.079, -3.81], [-3.079, 1.539, -2.721], [-3.079, 4.618, -2.721], [-3.079, 7.696, -2.721], [0.0, 1.539, -2.721], [0.0, 4.618, -2.721], [1.539, 4.618, -1.633], [-1.539, 1.539, -1.633], [-1.539, 4.618, -1.633], [-1.539, 7.696, -1.633], [-4.618, 4.618, -1.633], [1.539, 6.157, -0.544], [-1.539, 3.079, -0.544], [-1.539, 6.157, -0.544], [-4.618, 3.079, -0.544], [1.539, 3.079, -0.544], [-3.079, 6.157, 0.544], [0.0, 0.0, 0.544], [0.0, 3.079, 0.544], [0.0, 6.157, 0.544], [-3.079, 3.079, 0.544], [-3.079, 7.696, 1.633], [0.0, 1.539, 1.633], [0.0, 4.618, 1.633], [-3.079, 1.539, 1.633], [-3.079, 4.618, 1.633], [-1.539, 4.618, 2.721], [-1.539, 7.696, 2.721], [-4.618, 4.618, 2.721], [1.539, 4.618, 2.721], [-1.539, 1.539, 2.721], [-1.539, 6.157, 3.81], [-4.618, 3.079, 3.81], [1.539, 3.079, 3.81], [1.539, 6.157, 3.81], [-1.539, 3.079, 3.81], [0.0, 3.074, 4.898], [0.003, 6.161, 4.892], [-3.076, 3.084, 4.902], [-3.08, 6.165, 4.904], [-0.002, -0.006, 4.894], [0.023, 4.622, 5.975], [-0.003, 7.694, 5.982], [-3.087, 7.706, 6.002], [-3.077, 4.628, 6.002], [-0.008, 1.524, 5.981], [-1.502, 4.628, 7.05], [1.537, 4.617, 7.108], [-1.535, 7.72, 7.072], [-4.642, 4.615, 7.075], [-1.55, 1.514, 7.074], [1.518, 3.069, 8.185], [-1.514, 6.189, 8.128], [-1.518, 3.066, 8.091], [-4.621, 3.088, 8.182], [1.532, 6.145, 8.238], [-3.046, 5.978, 9.204], [-0.027, 3.021, 9.273], [-0.046, 6.196, 9.345], [-3.036, 3.291, 9.205], [-3.053, 9.194, 9.32], [-1.039, 4.556, 10.716], [0.215, 1.492, 11.107], [-3.738, 5.278, 11.681], [-2.53, 1.777, 10.908], [-3.193, 7.513, 11.064], [0.603, 4.247, 12.55], [-4.292, 2.64, 12.518], [-2.124, 4.487, 13.203], [2.349, 6.025, 13.201], [-5.029, 4.968, 13.85], [-0.331, 6.577, 13.764], [-1.507, 2.246, 14.436], [-2.992, 6.906, 14.576], [-4.145, 2.631, 15.256], [0.408, 4.168, 15.195], [-2.276, 4.707, 15.954], [2.352, 6.114, 15.964], [-0.298, 6.504, 16.629], [-4.942, 4.96, 16.648], [-3.011, 6.934, 17.266], [-1.486, 2.314, 16.996], [0.399, 4.177, 18.022], [-4.102, 2.662, 18.124], [-2.278, 4.705, 18.688], [2.424, 6.166, 18.663]]}}, {"contact_face": "(100)", "contact_strains_percent": [2.1, 1.2], "area_angstrom2": 47.4, "formula": "C45Pt25Si50Ta12", "electron_barrier_eV": 0.48, "hole_barrier_eV": 1.74, "interface_energy_J_per_m2": 1.62, "rough_electron_barriers_at_the_semiconductors_upper_and_lower_faces_from_the_field_in_its_middle_eV": [0.37, 0.58], "k_mesh": [4, 4, 1], "largest_force_eV_per_angstrom": 0.079, "relaxation_settled": true, "thickest_mixed_layer_angstrom": 0.0, "contact_atoms": 37, "contact_atoms_over_3.6_angstrom_from_the_semiconductors": 25, "structure_from_the_learned_potential": {"lattice_angstrom": [[3.079, 6.157, 0.0], [-6.157, 3.079, 0.0], [-3.058, 1.504, 34.559]], "species": ["Ta", "Ta", "Ta", "Ta", "Pt", "Pt", "Pt", "Pt", "Si", "Si", "Si", "Si", "Si", "C", "C", "C", "C", "C", "Si", "Si", "Si", "Si", "Si", "C", "C", "C", "C", "C", "Si", "Si", "Si", "Si", "Si", "C", "C", "C", "C", "C", "Si", "Si", "Si", "Si", "Si", "C", "C", "C", "C", "C", "Si", "Si", "Si", "Si", "Si", "C", "C", "C", "C", "C", "Si", "Si", "Si", "Si", "Si", "C", "C", "C", "C", "C", "Si", "Si", "Si", "Si", "Si", "C", "C", "C", "C", "C", "Si", "Si", "Si", "Si", "Si", "C", "C", "C", "C", "C", "Si", "Si", "Si", "Si", "Si", "C", "C", "C", "C", "C", "Si", "Si", "Si", "Si", "Si", "Pt", "Pt", "Pt", "Pt", "Pt", "Ta", "Ta", "Ta", "Ta", "Pt", "Pt", "Pt", "Pt", "Pt", "Pt", "Pt", "Pt", "Ta", "Ta", "Ta", "Ta", "Pt", "Pt", "Pt", "Pt", "Pt", "Pt", "Pt", "Pt"], "cartesian_positions_angstrom": [[-1.513, 4.486, -13.695], [1.555, 3.256, -13.624], [-2.941, 9.173, -13.506], [-3.009, 1.634, -13.307], [-3.563, 4.275, -12.159], [-2.496, 7.05, -12.1], [-0.283, 1.981, -12.063], [0.199, 5.26, -12.027], [-1.607, 4.649, -10.485], [1.789, 4.553, -10.442], [-1.832, 1.537, -10.347], [-4.809, 4.64, -10.272], [-1.219, 7.714, -10.28], [-1.57, 3.131, -9.295], [1.576, 6.116, -9.301], [1.544, 3.101, -9.25], [-1.526, 6.127, -9.244], [-4.642, 3.095, -9.228], [-0.024, 3.109, -8.191], [0.024, 6.112, -8.187], [-3.063, 6.158, -8.163], [-3.08, 3.116, -8.165], [3.067, 6.152, -8.162], [0.01, 7.692, -7.114], [-0.008, 1.555, -7.099], [-3.081, 7.695, -7.075], [-3.081, 4.633, -7.064], [0.001, 4.61, -7.066], [-1.542, 1.543, -5.999], [-1.53, 7.696, -6.0], [-4.627, 4.625, -5.99], [1.541, 4.614, -5.982], [-1.539, 4.621, -5.98], [-4.618, 3.079, -4.907], [1.538, 3.078, -4.894], [1.539, 6.16, -4.903], [-1.541, 3.078, -4.9], [-1.537, 6.162, -4.899], [0.0, 6.157, -3.81], [-3.079, 3.079, -3.81], [-3.079, 6.157, -3.81], [0.0, 0.0, -3.81], [0.0, 3.079, -3.81], [-3.079, 1.539, -2.721], [-3.079, 4.618, -2.721], [-3.079, 7.696, -2.721], [0.0, 1.539, -2.721], [0.0, 4.618, -2.721], [1.539, 4.618, -1.633], [-1.539, 1.539, -1.633], [-1.539, 4.618, -1.633], [-1.539, 7.696, -1.633], [-4.618, 4.618, -1.633], [1.539, 6.157, -0.544], [-1.539, 3.079, -0.544], [-1.539, 6.157, -0.544], [-4.618, 3.079, -0.544], [1.539, 3.079, -0.544], [-3.079, 6.157, 0.544], [0.0, 0.0, 0.544], [0.0, 3.079, 0.544], [0.0, 6.157, 0.544], [-3.079, 3.079, 0.544], [-3.079, 7.696, 1.633], [0.0, 1.539, 1.633], [0.0, 4.618, 1.633], [-3.079, 1.539, 1.633], [-3.079, 4.618, 1.633], [-1.539, 4.618, 2.721], [-1.539, 7.696, 2.721], [-4.618, 4.618, 2.721], [1.539, 4.618, 2.721], [-1.539, 1.539, 2.721], [-1.539, 6.157, 3.81], [-4.618, 3.079, 3.81], [1.539, 3.079, 3.81], [1.539, 6.157, 3.81], [-1.539, 3.079, 3.81], [0.004, 3.079, 4.892], [0.006, 6.166, 4.906], [-3.083, 3.068, 4.906], [-3.081, 6.152, 4.895], [-0.0, -0.004, 4.897], [-0.014, 1.54, 5.98], [0.028, 4.622, 5.981], [-3.067, 7.688, 5.987], [-3.104, 4.61, 5.986], [0.0, 7.696, 6.034], [-1.533, 4.612, 7.014], [-4.66, 4.615, 7.083], [1.576, 4.613, 7.087], [-1.515, 1.532, 7.112], [-1.561, 7.698, 7.114], [-1.498, 3.122, 8.137], [-1.56, 6.101, 8.137], [1.532, 3.071, 8.182], [1.606, 6.138, 8.204], [-4.692, 3.095, 8.208], [-3.066, 3.274, 9.117], [0.015, 5.973, 9.147], [-3.094, 5.953, 9.25], [0.022, 3.265, 9.293], [3.057, 6.156, 9.524], [-0.229, 7.712, 10.614], [-2.841, 7.277, 11.137], [-0.435, 1.978, 11.192], [-3.501, 4.345, 11.2], [0.478, 4.907, 11.231], [-4.6, 6.112, 12.834], [-1.528, 4.716, 12.817], [-6.088, 3.115, 12.817], [0.219, 7.58, 13.02], [-2.244, 7.004, 13.993], [-0.742, 2.488, 14.059], [-3.798, 3.698, 13.997], [0.923, 5.294, 14.072], [0.098, 7.602, 15.63], [-4.475, 6.016, 15.535], [-1.521, 4.752, 15.549], [0.038, 0.129, 15.559], [-2.262, 7.0, 16.915], [-0.72, 2.388, 16.917], [0.881, 5.315, 16.917], [-3.754, 3.776, 16.912], [-1.495, 4.767, 18.277], [0.043, 0.155, 18.288], [0.093, 7.525, 18.309], [-4.493, 6.039, 18.235], [0.98, 5.23, 19.751], [-3.766, 3.734, 19.751], [-0.827, 2.404, 19.728], [-2.225, 7.144, 19.827]]}, "structure_relaxed_in_r2scan": {"lattice_angstrom": [[3.079, 6.157, 0.0], [-6.157, 3.079, 0.0], [-3.026, 1.575, 34.598]], "species": ["Ta", "Ta", "Ta", "Ta", "Pt", "Pt", "Pt", "Pt", "Si", "Si", "Si", "Si", "Si", "C", "C", "C", "C", "C", "Si", "Si", "Si", "Si", "Si", "C", "C", "C", "C", "C", "Si", "Si", "Si", "Si", "Si", "C", "C", "C", "C", "C", "Si", "Si", "Si", "Si", "Si", "C", "C", "C", "C", "C", "Si", "Si", "Si", "Si", "Si", "C", "C", "C", "C", "C", "Si", "Si", "Si", "Si", "Si", "C", "C", "C", "C", "C", "Si", "Si", "Si", "Si", "Si", "C", "C", "C", "C", "C", "Si", "Si", "Si", "Si", "Si", "C", "C", "C", "C", "C", "Si", "Si", "Si", "Si", "Si", "C", "C", "C", "C", "C", "Si", "Si", "Si", "Si", "Si", "Pt", "Pt", "Pt", "Pt", "Pt", "Ta", "Ta", "Ta", "Ta", "Pt", "Pt", "Pt", "Pt", "Pt", "Pt", "Pt", "Pt", "Ta", "Ta", "Ta", "Ta", "Pt", "Pt", "Pt", "Pt", "Pt", "Pt", "Pt", "Pt"], "cartesian_positions_angstrom": [[-1.522, 4.585, -13.609], [1.535, 3.092, -13.754], [-3.06, 9.222, -13.624], [-3.085, 1.544, -13.176], [-3.562, 4.219, -12.153], [-2.82, 7.291, -12.058], [-0.257, 1.924, -12.063], [0.496, 5.041, -12.155], [-1.543, 4.615, -10.538], [1.724, 4.582, -10.262], [-1.82, 1.52, -10.34], [-4.799, 4.642, -10.262], [-1.263, 7.705, -10.335], [-1.561, 3.116, -9.302], [1.555, 6.137, -9.232], [1.536, 3.074, -9.198], [-1.518, 6.108, -9.298], [-4.633, 3.09, -9.232], [-0.038, 3.092, -8.168], [-0.001, 6.115, -8.174], [-3.044, 6.139, -8.169], [-3.077, 3.116, -8.173], [3.078, 6.156, -8.145], [-0.0, 7.693, -7.108], [-0.007, 1.548, -7.075], [-3.073, 7.684, -7.077], [-3.07, 4.625, -7.058], [-0.008, 4.607, -7.058], [-1.547, 1.536, -5.995], [-1.533, 7.698, -5.996], [-4.62, 4.625, -5.987], [1.541, 4.609, -5.988], [-1.539, 4.616, -5.973], [-4.617, 3.079, -4.902], [1.54, 3.078, -4.892], [1.538, 6.154, -4.902], [-1.542, 3.073, -4.894], [-1.537, 6.161, -4.895], [0.0, 6.157, -3.81], [-3.079, 3.079, -3.81], [-3.079, 6.157, -3.81], [0.0, 0.0, -3.81], [0.0, 3.079, -3.81], [-3.079, 1.539, -2.721], [-3.079, 4.618, -2.721], [-3.079, 7.696, -2.721], [0.0, 1.539, -2.721], [0.0, 4.618, -2.721], [1.539, 4.618, -1.633], [-1.539, 1.539, -1.633], [-1.539, 4.618, -1.633], [-1.539, 7.696, -1.633], [-4.618, 4.618, -1.633], [1.539, 6.157, -0.544], [-1.539, 3.079, -0.544], [-1.539, 6.157, -0.544], [-4.618, 3.079, -0.544], [1.539, 3.079, -0.544], [-3.079, 6.157, 0.544], [0.0, 0.0, 0.544], [0.0, 3.079, 0.544], [0.0, 6.157, 0.544], [-3.079, 3.079, 0.544], [-3.079, 7.696, 1.633], [0.0, 1.539, 1.633], [0.0, 4.618, 1.633], [-3.079, 1.539, 1.633], [-3.079, 4.618, 1.633], [-1.539, 4.618, 2.721], [-1.539, 7.696, 2.721], [-4.618, 4.618, 2.721], [1.539, 4.618, 2.721], [-1.539, 1.539, 2.721], [-1.539, 6.157, 3.81], [-4.618, 3.079, 3.81], [1.539, 3.079, 3.81], [1.539, 6.157, 3.81], [-1.539, 3.079, 3.81], [0.005, 3.083, 4.891], [0.006, 6.169, 4.903], [-3.083, 3.073, 4.905], [-3.083, 6.154, 4.895], [-0.001, -0.002, 4.896], [-0.011, 1.544, 5.975], [0.028, 4.628, 5.974], [-3.073, 7.688, 5.985], [-3.103, 4.612, 5.984], [-0.0, 7.7, 6.03], [-1.529, 4.624, 7.007], [-4.662, 4.614, 7.083], [1.571, 4.62, 7.088], [-1.513, 1.542, 7.105], [-1.565, 7.703, 7.11], [-1.494, 3.138, 8.124], [-1.562, 6.107, 8.133], [1.525, 3.071, 8.18], [1.602, 6.148, 8.195], [-4.694, 3.095, 8.207], [-3.058, 3.233, 9.119], [0.02, 6.071, 9.151], [-3.093, 5.985, 9.243], [0.002, 3.229, 9.286], [3.042, 6.151, 9.529], [-0.352, 7.753, 10.635], [-2.928, 7.223, 11.182], [-0.491, 2.062, 11.278], [-3.498, 4.363, 11.193], [0.374, 4.879, 11.167], [-4.651, 6.146, 12.85], [-1.557, 4.757, 12.811], [-6.059, 3.128, 12.763], [0.212, 7.646, 12.983], [-2.267, 6.99, 13.989], [-0.782, 2.507, 14.089], [-3.822, 3.763, 13.99], [0.912, 5.383, 14.007], [-0.001, 7.692, 15.606], [-4.512, 6.091, 15.54], [-1.488, 4.765, 15.517], [0.025, 0.11, 15.479], [-2.277, 7.001, 16.923], [-0.728, 2.381, 16.923], [0.854, 5.392, 16.917], [-3.802, 3.856, 16.929], [-1.512, 4.681, 18.26], [0.044, 0.08, 18.2], [0.092, 7.653, 18.303], [-4.568, 6.177, 18.277], [0.988, 5.339, 19.831], [-3.934, 3.901, 19.818], [-0.749, 2.245, 19.765], [-2.228, 7.138, 19.76]]}}], "notes_on_the_results": {"notes": ["the search could add or remove atoms at the chemical potentials given, as if from a reservoir, and the interface energy includes what that gained; had the two crystals been their only source, with pure elements left over, the same cells would give 2.16 J/m², or less if those elements reacted in turn"]}, "run_times": ["structure search with the learned potential PET-MAD, 2 runs (130 to 132 atoms): 720 to 846 s each on 16 vCPUs (AMD EPYC).", "r²SCAN relaxation in our DFT code, 2 runs (130 to 132 atoms): 167 to 304 s each on 16 vCPUs (AMD EPYC).", "r²SCAN single point in our DFT code (130 atoms): 246 s on 16 vCPUs (AMD EPYC).", "r²SCAN single point in our DFT code (132 atoms): 246 s on 16 vCPUs (Intel Xeon)."]}